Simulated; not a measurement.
{"material": "amorphous Ni₄₅P₂₃Si₁₈Cu₁₄", "nominal_atomic_percent": {"Cu": 14.0, "Ni": 45.0, "P": 23.0, "Si": 18.0}, "how_its_cells_were_made": "The learned potential PET-MAD-S 1.6 cooled 6 melts of about 100 atoms (starting temperature 1300 to 1500 K) at 14 to 16 K/ps, with its pressure corrected to DFT's, to 45% of their starting temperature, and then to 300 K in a few ps. VASP, in r²SCAN at one k-point, without spin, then relaxed each glass's atoms and volume at 0 K. So fast a quench leaves more disorder than a real glass has, and the composition may really crystallise or unmix.", "cell": "Number 2 of 6. One cell's values scatter about the glass's.", "atoms_in_the_cell": {"Cu": 14, "Ni": 46, "P": 24, "Si": 18}, "structure": {"method": "A learned potential's quench, relaxed in r²SCAN by VASP.", "cubic_cell_side_angstrom": 10.726, "positions_angstrom": {"Cu": [[5.05, 3.01, 9.1], [10.34, 2.11, 2.66], [8.68, 8.9, 3.4], [6.76, 1.82, 2.48], [8.94, 10.15, 5.78], [0.51, 10.4, 10.38], [2.56, 0.7, 6.19], [1.31, 3.99, 3.11], [0.74, 9.84, 5.96], [8.36, 8.25, 0.9], [8.61, 5.35, 7.56], [2.49, 1.66, 9.03], [2.61, 0.62, 1.0], [7.85, 0.64, 0.3]], "Ni": [[5.32, 3.62, 1.69], [6.77, 9.22, 5.12], [2.53, 6.53, 10.62], [10.08, 9.49, 8.04], [1.31, 2.72, 7.03], [10.14, 2.27, 9.51], [3.35, 2.93, 0.27], [4.8, 1.89, 4.0], [4.32, 9.59, 0.96], [8.08, 7.9, 6.92], [2.56, 2.83, 4.93], [1.54, 6.95, 2.25], [10.52, 6.73, 0.33], [6.03, 7.89, 1.62], [4.65, 7.73, 4.27], [10.6, 7.02, 8.39], [7.83, 9.43, 9.24], [7.87, 3.95, 5.63], [2.83, 4.22, 8.75], [4.91, 7.21, 10.21], [0.41, 8.17, 4.26], [10.3, 1.03, 7.19], [4.36, 10.22, 5.03], [9.24, 1.86, 4.92], [6.24, 5.43, 9.04], [2.54, 0.79, 3.54], [0.06, 5.78, 4.15], [7.7, 1.74, 6.9], [9.83, 4.73, 1.95], [4.46, 0.8, 7.77], [7.54, 2.54, 9.41], [6.56, 10.14, 2.37], [8.12, 5.54, 3.65], [5.6, 5.86, 2.87], [10.65, 8.99, 1.71], [5.31, 9.49, 8.98], [3.57, 6.84, 6.52], [1.16, 6.66, 6.17], [0.24, 4.5, 8.23], [4.03, 4.42, 4.01], [3.16, 5.0, 1.78], [2.9, 9.07, 2.95], [3.14, 9.32, 7.27], [5.36, 3.41, 6.0], [2.82, 9.97, 9.59], [8.25, 7.0, 9.39]], "P": [[8.65, 0.72, 8.64], [8.85, 3.65, 0.11], [7.49, 6.18, 5.69], [3.25, 7.93, 9.01], [6.34, 7.58, 8.35], [0.63, 1.73, 0.66], [1.95, 6.18, 8.17], [9.32, 0.09, 1.94], [6.04, 2.09, 0.27], [6.4, 9.52, 0.21], [6.86, 3.76, 7.66], [6.89, 6.4, 0.3], [1.09, 5.04, 0.96], [6.86, 7.52, 3.64], [10.13, 7.96, 6.32], [4.52, 10.65, 2.92], [8.07, 0.37, 3.79], [9.58, 5.33, 9.64], [0.93, 10.08, 3.38], [1.31, 10.6, 8.09], [3.52, 2.75, 7.05], [5.64, 1.12, 5.96], [1.24, 3.45, 10.1], [9.9, 8.56, 9.96]], "Si": [[4.59, 5.05, 7.57], [2.51, 6.17, 4.24], [5.15, 8.51, 6.52], [0.69, 1.47, 4.95], [1.06, 4.44, 5.65], [4.35, 4.95, 10.5], [2.64, 8.56, 5.2], [4.48, 0.73, 10.15], [6.29, 3.79, 3.85], [5.25, 5.79, 5.33], [2.04, 8.75, 0.69], [9.73, 3.19, 6.8], [9.77, 6.99, 2.57], [3.24, 2.72, 2.54], [3.88, 7.22, 1.81], [6.82, 10.29, 7.29], [9.64, 3.87, 4.11], [7.39, 4.68, 1.65]]}}, "density": {"method": "The volume that VASP's r²SCAN gave after the learned potential's quench.", "known_error": "Against 31 measured amorphous metals it was 3% high on average, and its root-mean-square error in a change was 9%.", "g_per_cm3": 6.51}, "resistivity": {"method": "Calculated by the Kubo–Greenwood formula, in r²SCAN without spin, by our plane-wave PAW DFT code, at 500 eV on a shifted 3×3×3 mesh. The formula's delta function is broadened to a half-width of 0.1 eV at 1/e of its height. The conductivity is averaged over the axes. The structure is VASP's relaxed one, with no thermal motion, so the temperature enters only by the Fermi function. Spin–orbit coupling, localisation beyond the cell, and a real sample's impurities, voids and surfaces are left out.", "known_error": "It narrowly missed our bar on 93 measured amorphous metals with under 40% of Mn, Fe and Co. It was about 10% low on average, and the root-mean-square error of the logarithm was 26% (32% among films), against 53% for one constant. By a split made afterwards, the 71 that are based on transition metals give 21% against 28%, with 83% of clearly different pairs in the right order, where our bar is 85%. All ten that measure over 300 µΩ cm came out at 0.4 to 0.7 of that. Only one of the 93 held nitrogen, and none was a boride or phosphide of an early transition metal.", "at_300_k_microohm_cm": 157.0, "at_other_broadenings_microohm_cm": {"0.05 eV": 148.0, "0.2 eV": 158.0, "0.4 eV": 166.0}, "notes_on_the_results": {"cautions": ["Among the checked alloys that were calculated at 100 to 200 µΩ cm, one constant did as well as this method (22%), so a small difference from another such alloy may not be real."]}}, "density_of_states": {"method": "Our sums over the same levels, in r²SCAN without spin, by our plane-wave PAW DFT code, each broadened by exp(−x²/s²) with s = 0.15 eV, and counting both spins.", "known_error": "It wasn't checked against measurements. A measured Sommerfeld coefficient is larger than the bare one, by the electrons' coupling to vibrations and spins.", "at_the_fermi_level_per_ev_and_atom": 0.39}, "run_times": ["r²SCAN ground state and Kubo–Greenwood sums in our DFT code (102 atoms): 213 s on 16 vCPUs (AMD EPYC)."]}